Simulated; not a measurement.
{"formula": "Rb3Sc2CrS6", "space_group": "C2/m", "property": "effective masses", "method": {"name": "r²SCAN without spin–orbit coupling or phonons, as the bare bands' conductivity masses, averaged over each edge's carriers at 300 K", "program": "The DFT code and BoltzTraP2 26.3.1"}, "notes": ["A carrier's mass is the harmonic mean over directions.", "The distance to the next band is the least at one k-point, among the states within 0.1 eV of the edge.", "A density-of-states mass is that of one band with both spins which would hold as many carriers.", "The moments are held in their order, which a real crystal may have lost at 300 K. Another order, even of nearly the same energy, can halve or double a heavy mass.", "Coordinates of k are in the reciprocal axes of the conventional cell.", "The remaining notes are on the crystal's structure and ground state.", "r²SCAN can choose the wrong magnetic order, or give one to a crystal that really has none."], "caution": "Some of these results are doubtful; see the notes after them.", "values": {"electron_mass_mₑ": 3.4, "electron_masses_by_direction_mₑ": {"at 15° from [10−1]": 2.2, "along b": 3.2, "at 4° from [101]": 8.9}, "electron_density_of_states_mass_mₑ": 2.8, "effective_density_of_conduction_states_at_300_K_per_cm3": 1.2e+20, "conduction_bottom_at": "zone-boundary point k = (0, 1, 0)", "distance_to_the_next_conduction_band_of_its_spin_eV": 0.01, "distance_to_the_conduction_bottom_of_the_other_spin_eV": 0.1, "hole_mass_mₑ": 1.4, "hole_masses_by_direction_mₑ": {"along a": 0.99, "along b": 1.1, "normal to the ab plane": 7.6}, "hole_density_of_states_mass_mₑ": 1.9, "effective_density_of_valence_states_at_300_K_per_cm3": 6.4e+19, "valence_top_at": "Γ", "distance_to_the_next_valence_band_of_its_spin_eV": 0.0, "distance_to_the_valence_top_of_the_other_spin_eV": 0.03}, "structure": {"cell": {"a": 6.559, "b": 11.363, "c": 7.861, "beta": 106.19}, "sites": [["Rb", "2a", 0, 0, 0], ["Rb", "4g", 0, 0.33, 0], ["Sc", "4h", 0, 0.1664, 0.5], ["Cr", "2d", 0, 0.5, 0.5], ["S", "4i", 0.2404, 0, 0.6803], ["S", "8j", 0.2196, 0.3401, 0.6788]], "relaxed_in": "r²SCAN", "starting_structure": "a calculated one from the Alexandria database"}, "ground_state": {"method": "r²SCAN", "program": "dft", "energy_above_hull_meV_per_atom": 20, "magnetic_order": "ferromagnetic", "kind_of_order_is_decided_in_this_method": false}, "notes_on_the_results": {"notes": ["The remaining notes are on the crystal's structure and ground state.", "The magnetic order is undecided, since the lowest states are too close to rank with confidence.", "The gap depends on the order: in r²SCAN and on the same k-points, another state, with opposed spins and no net moment, has a gap that is 0.06 eV wider.", "Without a U, the gap in r²SCAN of a compound with moments on an open d shell can be several times too narrow."], "on_the_method": {"known_error": "We have no test on magnets or on bands as narrow as its electrons', whose masses depend strongly on the functional, and whose real carriers often hop as small polarons."}}, "run_times": {"this_property": ["r²SCAN single point with band energies, 5 runs (12 atoms, 160 k-points, spin-polarised): from 22 s (bands at 72 k-points) to 62 s (bands at 320 k-points) on 16 vCPUs (Intel Xeon), summing to 3.8 min.", "BoltzTraP2, band interpolation and Boltzmann transport (12 atoms, 11 bands, 586 irreducible k-points): 7 s on 4 vCPUs (Intel Xeon).", "Together these used 62 vCPU-minutes."]}}